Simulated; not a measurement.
{"formula": "Ca5Ge3", "space_group": "I4/mcm", "property": "phonon-limited electrical resistivity", "method": {"name": "An attempt at harmonic phonons and their coupling to the electrons by linear response in r²SCAN, without spin–orbit coupling, and then at the Boltzmann equation, whose result our own script scales to the converged plasma energy", "program": "dft"}, "notes": ["The DFT code relaxed the crystal again in r²SCAN, where its volume is the same. Linear response gave its harmonic phonons and their coupling to the electrons, on a mesh that stands for a supercell 15 Å wide. The electrons' smearing of 0.4 eV, with which the phonons were calculated, can hide a weak charge-density wave. For the sums over the Fermi surface, the phonons and their coupling were interpolated onto a much denser mesh."], "caution": "Some of these results are doubtful; see the notes after them.", "values": {"resistivity_300K_microohm_cm": null}, "structure": {"cell": {"a": 7.694, "c": 14.803}, "sites": [["Ca", "4c", 0, 0, 0], ["Ca", "16l", 0.1794, 0.6794, 0.139], ["Ge", "4a", 0, 0, 0.25], ["Ge", "8h", 0.3825, 0.8825, 0]], "relaxed_in": "r²SCAN", "starting_structure": "a measured one from the Crystallography Open Database"}, "ground_state": {"method": "r²SCAN", "program": "dft", "energy_above_hull_meV_per_atom": 1, "magnetic_order": "none"}, "notes_on_the_results": {"notes": ["No value is given. It is a semimetal or a poor metal, with a plasma energy of 0.7 eV in r²SCAN, whose few carriers depend too much on the functional and the mesh.", "The run's numbers follow all the same. They may be far off.", "By the Boltzmann equation, phonons give a perfect crystal 304 μΩ cm at 300 K, as the inverse of its mean conductivity. It is 288 in the plane of a and b, and 340 along c.", "Carriers, in r²SCAN: a plasma energy of 0.72 eV, 0.16 states per eV per atom at the Fermi level, and a root mean square speed of 0.18 × 10⁶ m/s. The plasma energy is a root mean square over directions. It is 0.701 in the plane of a and b, and 0.756 along c. The density of states is averaged over much less than 0.1 eV, and a mean over that range differs from it.", "Scattering: λ = 0.16, and λ_tr = 0.19 with each collision counted by how much it turns the current. Half of λ_tr comes from phonons under 14.2 meV. The lifetime, by Drude's formula, is 31.1 fs.", "In μΩ cm, the resistivity is 1207 λ_tr over the square of the plasma energy in eV, times 0.97 for how fully 300 K excites the phonons, and times 0.70 for the rest: the current favours the states that scatter least, and the bands change within kT of the Fermi level. With only the temperature and the phonons' excitation changed, as in Ziman's formula, it rises by 0.356% per K at 300 K, and falls to 52.2 μΩ cm at 77 K, where that formula errs high. Half of the resistivity at 77 K comes from phonons under 11.6 meV.", "The mean free path, weighted by the current, is 10.6 nm. A square wire 8 nm wide along a, the best of three directions at right angles, would have 604 μΩ cm, if its walls scatter every electron diffusely. Wires in other directions may differ: in our two tests on cubic metals, they gave up to 7% more in NiAl, and about twice as much in ReO₃.", "By Drude's formula, the resistivity is scaled from the plasma energy on the Fermi surface's mesh to the converged one. The mean free path isn't scaled, and its change with the mesh isn't given. With an eighth of the points on the mesh for the Fermi surface, the resistivity comes out 2% higher, and changes by up to 2% along single directions, and the wire's differs by under 1%. The density of states on the mesh for the Fermi surface is 4% above the converged one, so λ is probably about as much too high. The figure that is given for the states at the Fermi level is the converged one, and not the mesh's. The phonons' own mesh wasn't refined. The phonons were calculated directly at none of the wavevectors that would double the primitive cell, so an instability there could be missed.", "The remaining notes are on the crystal's structure and ground state.", "The ground state's bands, in r²SCAN, touch or overlap only slightly, and that functional can close a real gap."], "on_the_method": {"known_error": "In our tests it gave 0.35 to 1.6 times the measured resistivities of 37 compounds, and typically 0.85 times. Those runs had passed the checks that this one failed."}}, "run_times": {"this_property": ["r²SCAN single point, 2 runs (16 atoms): 10 s (3×3×3 k-mesh) and 31 s (200 k-points) on 4 vCPUs (AMD EPYC).", "r²SCAN relaxation (16 atoms, 5×5×5 k-mesh, 2 steps): 11 s on 16 vCPUs (AMD EPYC).", "r²SCAN DFPT electron–phonon coupling with its ground state, Boltzmann resistivity and Eliashberg equations (16 atoms, 72 k-points, 9-point q-mesh, 1,944-point fine k- and q-mesh): 50 min on 60 vCPUs (Intel Xeon).", "Together these used 50 vCPU-hours."]}}